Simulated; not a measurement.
{"material": "amorphous Ta₀.₈Sc₀.₂O₁.₉₇N₀.₂₂ on 4H-SiC", "family": "amorphous insulators on GaN and silicon carbide", "design": {"channel": "4H-SiC", "host": "Ta", "guest": "Sc", "share": 0.2, "nitrogen": 0.1}, "what": "one periodic stack of amorphous Ta₀.₈Sc₀.₂O₁.₉₇N₀.₂₂ and 4H-SiC(0001), with two interfaces", "formula": "Sc6Ta24C120H24N8O69Si120", "method": "Quenched from the melt with the learned potential PET-MAD, and partly relaxed in r²SCAN with the channel's inner planes held. The barriers use this stack's line-up, HSE06 edges for the channel, and dielectric-dependent PBE0 edges for the vibrating glass. The channel is two mirrored halves, whose backs are capped with hydrogen and face each other across a gap.", "check_against_measurements": {"summary": "Barriers for holes were compared with 18 photoemission values from three groups, mostly of simple oxides on GaN. A change of insulator within one group's values was 0.63 eV off, against 1.03 eV for predicting no change, but among the metal oxides alone it was hardly better than predicting no change. Barriers for electrons failed the same check (1.6 eV off, no better than no change), and oxynitrides, the interface's own dipole and the other properties are unchecked.", "properties": {"barrier for holes": {"bar": "missed, with an error in a change of 0.63 eV, where 0.5 was allowed and predicting no change gives 1.03", "least_change_taken_as_resolved": "0.65 eV"}}, "failed": {"barrier for electrons": "an error in a change of 1.63 eV, against a bar of 0.50 and 1.60 for predicting no change"}}, "known_limit": "Against 12 measured cases on GaN and SiC, ten of this method's conduction edges were within about 0.8 eV, as often high as low. MgO's was about 3 eV too low, and that of an oxide of Al and Ti 1.5 eV too high. So a change in the barrier for electrons between insulators was no better than predicting none.", "caveats": ["By our own rule, a cell is partly crystallised if its cations' strongest Bragg peak is over half a perfect crystal's. Glassy ones have 0.15 to 0.4 of it, and some lie between.", "The hybrid's gaps of these glasses can miss those of real films by about 2 eV either way. Silica's is 9.9 eV against a measured 8.9 (Afanas'ev and Stesmans, 2000), and MgO's barriers on GaN are 2.3 eV for holes and 0.1 for electrons, against a measured 1.2 and 2.8 (Supardan and colleagues, 2019)."], "quench_ps": 13.8, "partly_crystallised": false, "strongest_bragg_peak_of_the_cations": 0.482, "barriers_ev": {"electrons": 0.053, "holes": 1.644}, "r2scan_gap_at_one_k_point_ev": 2.477, "largest_force_left_ev_angstrom": 0.122, "structure_from_learned_potential": {"lattice_angstrom": [[9.228, 5.328, 0.0], [-9.228, 5.328, 0.0], [0.0, 0.0, 46.189]], "sites_fractional": [["Si", 0.0074, 0.5008, 0.5946], ["Si", 0.1707, 0.8375, 0.5936], ["Si", 0.9989, 0.9995, 0.5927], ["Si", 0.1645, 0.3312, 0.5923], ["Si", 0.3347, 0.6738, 0.5927], ["Si", 0.3344, 0.172, 0.5934], ["Si", 0.497, 0.5023, 0.5935], ["Si", 0.6661, 0.8344, 0.5928], ["Si", 0.5055, 0.0117, 0.5933], ["Si", 0.6672, 0.3371, 0.5934], ["Si", 0.8337, 0.6682, 0.5946], ["Si", 0.8342, 0.1679, 0.594], ["C", 0.1675, 0.6697, 0.5798], ["C", 0.3353, 0.0055, 0.5799], ["C", 0.167, 0.1668, 0.5792], ["C", 0.3307, 0.5029, 0.5799], ["C", 0.5016, 0.8398, 0.5798], ["C", 0.5009, 0.3375, 0.5797], ["C", 0.6669, 0.667, 0.5801], ["C", 0.8323, 0.0004, 0.5796], ["C", 0.6709, 0.173, 0.5796], ["C", 0.8378, 0.5026, 0.5817], ["C", 0.0009, 0.833, 0.5806], ["C", 0.0002, 0.3336, 0.5796], ["Si", 0.1665, 0.6669, 0.5388], ["Si", 0.3336, 0.0011, 0.5389], ["Si", 0.1668, 0.1666, 0.5386], ["Si", 0.3327, 0.5005, 0.5388], ["Si", 0.5003, 0.8347, 0.5388], ["Si", 0.5001, 0.334, 0.5389], ["Si", 0.6669, 0.6665, 0.539], ["Si", 0.8328, 0.0001, 0.5388], ["Si", 0.6674, 0.1677, 0.5389], ["Si", 0.8344, 0.5005, 0.5396], ["Si", 1.0, 0.8329, 0.5392], ["Si", 0.9999, 0.3334, 0.5388], ["C", 0.1667, 0.5, 0.5253], ["C", 0.3333, 0.8333, 0.5253], ["C", 0.1667, 1.0, 0.5253], ["C", 0.3333, 0.3333, 0.5253], ["C", 0.5, 0.6667, 0.5253], ["C", 0.5, 0.1667, 0.5253], ["C", 0.6667, 0.5, 0.5253], ["C", 0.8333, 0.8333, 0.5253], ["C", 0.6667, 1.0, 0.5253], ["C", 0.8333, 0.3333, 0.5253], ["C", 0.0, 0.6667, 0.5253], ["C", 0.0, 0.1667, 0.5253], ["Si", 0.1667, 0.5, 0.4843], ["Si", 0.3333, 0.8333, 0.4843], ["Si", 0.1667, 1.0, 0.4843], ["Si", 0.3333, 0.3333, 0.4843], ["Si", 0.5, 0.6667, 0.4843], ["Si", 0.5, 0.1667, 0.4843], ["Si", 0.6667, 0.5, 0.4843], ["Si", 0.8333, 0.8333, 0.4843], ["Si", 0.6667, 1.0, 0.4843], ["Si", 0.8333, 0.3333, 0.4843], ["Si", 0.0, 0.6667, 0.4843], ["Si", 0.0, 0.1667, 0.4843], ["C", 0.1667, 0.6667, 0.4706], ["C", 0.3333, 0.0, 0.4706], ["C", 0.1667, 0.1667, 0.4706], ["C", 0.3333, 0.5, 0.4706], ["C", 0.5, 0.8333, 0.4706], ["C", 0.5, 0.3333, 0.4706], ["C", 0.6667, 0.6667, 0.4706], ["C", 0.8333, 0.0, 0.4706], ["C", 0.6667, 0.1667, 0.4706], ["C", 0.8333, 0.5, 0.4706], ["C", 0.0, 0.8333, 0.4706], ["C", 0.0, 0.3333, 0.4706], ["Si", 0.1667, 0.6667, 0.4298], ["Si", 0.3333, 0.0, 0.4298], ["Si", 0.1667, 0.1667, 0.4298], ["Si", 0.3333, 0.5, 0.4298], ["Si", 0.5, 0.8333, 0.4298], ["Si", 0.5, 0.3333, 0.4298], ["Si", 0.6667, 0.6667, 0.4298], ["Si", 0.8333, 0.0, 0.4298], ["Si", 0.6667, 0.1667, 0.4298], ["Si", 0.8333, 0.5, 0.4298], ["Si", 0.0, 0.8333, 0.4298], ["Si", 0.0, 0.3333, 0.4298], ["C", 1.0, 0.5, 0.4163], ["C", 0.1667, 0.8333, 0.4163], ["C", 0.0, 0.0, 0.4163], ["C", 0.1667, 0.3333, 0.4163], ["C", 0.3333, 0.6667, 0.4163], ["C", 0.3333, 0.1667, 0.4163], ["C", 0.5, 0.5, 0.4163], ["C", 0.6667, 0.8333, 0.4163], ["C", 0.5, 1.0, 0.4163], ["C", 0.6667, 0.3333, 0.4163], ["C", 0.8333, 0.6667, 0.4163], ["C", 0.8333, 0.1667, 0.4163], ["Si", 1.0, 0.5, 0.3753], ["Si", 0.1667, 0.8333, 0.3753], ["Si", 0.0, 0.0, 0.3753], ["Si", 0.1667, 0.3333, 0.3753], ["Si", 0.3333, 0.6667, 0.3753], ["Si", 0.3333, 0.1667, 0.3753], ["Si", 0.5, 0.5, 0.3753], ["Si", 0.6667, 0.8333, 0.3753], ["Si", 0.5, 1.0, 0.3753], ["Si", 0.6667, 0.3333, 0.3753], ["Si", 0.8333, 0.6667, 0.3753], ["Si", 0.8333, 0.1667, 0.3753], ["C", 0.1667, 0.6667, 0.3616], ["C", 0.3333, 0.0, 0.3616], ["C", 0.1667, 0.1667, 0.3616], ["C", 0.3333, 0.5, 0.3616], ["C", 0.5, 0.8333, 0.3616], ["C", 0.5, 0.3333, 0.3616], ["C", 0.6667, 0.6667, 0.3616], ["C", 0.8333, 0.0, 0.3616], ["C", 0.6667, 0.1667, 0.3616], ["C", 0.8333, 0.5, 0.3616], ["C", 0.0, 0.8333, 0.3616], ["C", 0.0, 0.3333, 0.3616], ["H", 0.1667, 0.6667, 0.3384], ["H", 0.3333, 0.0, 0.3384], ["H", 0.1667, 0.1667, 0.3384], ["H", 0.3333, 0.5, 0.3384], ["H", 0.5, 0.8333, 0.3384], ["H", 0.5, 0.3333, 0.3384], ["H", 0.6667, 0.6667, 0.3384], ["H", 0.8333, 0.0, 0.3384], ["H", 0.6667, 0.1667, 0.3384], ["H", 0.8333, 0.5, 0.3384], ["H", 0.0, 0.8333, 0.3384], ["H", 0.0, 0.3333, 0.3384], ["Si", 0.9959, 0.5003, 0.0003], ["Si", 0.1656, 0.8349, 0.9993], ["Si", 0.9961, 0.001, 0.0013], ["Si", 0.1639, 0.3354, 0.9996], ["Si", 0.3295, 0.672, 0.9979], ["Si", 0.3317, 0.1683, 0.0001], ["Si", 0.4992, 0.5019, 0.9995], ["Si", 0.6648, 0.8372, 0.0002], ["Si", 0.4974, 0.002, 0.0004], ["Si", 0.6635, 0.3387, 0.9995], ["Si", 0.8305, 0.6707, 0.9996], ["Si", 0.8298, 0.1706, 0.0001], ["C", 0.1634, 0.6675, 0.0132], ["C", 0.3312, 0.0009, 0.0135], ["C", 0.1639, 0.1677, 0.0138], ["C", 0.3322, 0.5045, 0.0119], ["C", 0.4977, 0.8348, 0.0133], ["C", 0.4976, 0.3355, 0.0137], ["C", 0.6647, 0.6701, 0.0135], ["C", 0.8307, 0.0036, 0.0138], ["C", 0.6637, 0.1707, 0.0134], ["C", 0.8306, 0.5038, 0.0134], ["C", 0.9985, 0.8347, 0.0132], ["C", 0.9972, 0.3344, 0.0137], ["Si", 0.1663, 0.6668, 0.0541], ["Si", 0.3329, 0.0, 0.0544], ["Si", 0.1663, 0.1669, 0.0545], ["Si", 0.3333, 0.5012, 0.0537], ["Si", 0.4994, 0.8331, 0.0543], ["Si", 0.4997, 0.3337, 0.0544], ["Si", 0.6662, 0.6671, 0.0544], ["Si", 0.8329, 0.0009, 0.0547], ["Si", 0.6661, 0.1676, 0.0544], ["Si", 0.8328, 0.5008, 0.0543], ["Si", 1.0, 0.8332, 0.0544], ["Si", 0.9995, 0.3333, 0.0545], ["C", 0.1667, 0.5, 0.068], ["C", 0.3333, 0.8333, 0.068], ["C", 0.1667, 1.0, 0.068], ["C", 0.3333, 0.3333, 0.068], ["C", 0.5, 0.6667, 0.068], ["C", 0.5, 0.1667, 0.068], ["C", 0.6667, 0.5, 0.068], ["C", 0.8333, 0.8333, 0.068], ["C", 0.6667, 1.0, 0.068], ["C", 0.8333, 0.3333, 0.068], ["C", 0.0, 0.6667, 0.068], ["C", 0.0, 0.1667, 0.068], ["Si", 0.1667, 0.5, 0.109], ["Si", 0.3333, 0.8333, 0.109], ["Si", 0.1667, 1.0, 0.109], ["Si", 0.3333, 0.3333, 0.109], ["Si", 0.5, 0.6667, 0.109], ["Si", 0.5, 0.1667, 0.109], ["Si", 0.6667, 0.5, 0.109], ["Si", 0.8333, 0.8333, 0.109], ["Si", 0.6667, 1.0, 0.109], ["Si", 0.8333, 0.3333, 0.109], ["Si", 0.0, 0.6667, 0.109], ["Si", 0.0, 0.1667, 0.109], ["C", 0.1667, 0.6667, 0.1227], ["C", 0.3333, 0.0, 0.1227], ["C", 0.1667, 0.1667, 0.1227], ["C", 0.3333, 0.5, 0.1227], ["C", 0.5, 0.8333, 0.1227], ["C", 0.5, 0.3333, 0.1227], ["C", 0.6667, 0.6667, 0.1227], ["C", 0.8333, 0.0, 0.1227], ["C", 0.6667, 0.1667, 0.1227], ["C", 0.8333, 0.5, 0.1227], ["C", 0.0, 0.8333, 0.1227], ["C", 0.0, 0.3333, 0.1227], ["Si", 0.1667, 0.6667, 0.1635], ["Si", 0.3333, 0.0, 0.1635], ["Si", 0.1667, 0.1667, 0.1635], ["Si", 0.3333, 0.5, 0.1635], ["Si", 0.5, 0.8333, 0.1635], ["Si", 0.5, 0.3333, 0.1635], ["Si", 0.6667, 0.6667, 0.1635], ["Si", 0.8333, 0.0, 0.1635], ["Si", 0.6667, 0.1667, 0.1635], ["Si", 0.8333, 0.5, 0.1635], ["Si", 0.0, 0.8333, 0.1635], ["Si", 0.0, 0.3333, 0.1635], ["C", 1.0, 0.5, 0.177], ["C", 0.1667, 0.8333, 0.177], ["C", 0.0, 0.0, 0.177], ["C", 0.1667, 0.3333, 0.177], ["C", 0.3333, 0.6667, 0.177], ["C", 0.3333, 0.1667, 0.177], ["C", 0.5, 0.5, 0.177], ["C", 0.6667, 0.8333, 0.177], ["C", 0.5, 1.0, 0.177], ["C", 0.6667, 0.3333, 0.177], ["C", 0.8333, 0.6667, 0.177], ["C", 0.8333, 0.1667, 0.177], ["Si", 1.0, 0.5, 0.218], ["Si", 0.1667, 0.8333, 0.218], ["Si", 0.0, 0.0, 0.218], ["Si", 0.1667, 0.3333, 0.218], ["Si", 0.3333, 0.6667, 0.218], ["Si", 0.3333, 0.1667, 0.218], ["Si", 0.5, 0.5, 0.218], ["Si", 0.6667, 0.8333, 0.218], ["Si", 0.5, 1.0, 0.218], ["Si", 0.6667, 0.3333, 0.218], ["Si", 0.8333, 0.6667, 0.218], ["Si", 0.8333, 0.1667, 0.218], ["C", 0.1667, 0.6667, 0.2317], ["C", 0.3333, 0.0, 0.2317], ["C", 0.1667, 0.1667, 0.2317], ["C", 0.3333, 0.5, 0.2317], ["C", 0.5, 0.8333, 0.2317], ["C", 0.5, 0.3333, 0.2317], ["C", 0.6667, 0.6667, 0.2317], ["C", 0.8333, 0.0, 0.2317], ["C", 0.6667, 0.1667, 0.2317], ["C", 0.8333, 0.5, 0.2317], ["C", 0.0, 0.8333, 0.2317], ["C", 0.0, 0.3333, 0.2317], ["H", 0.1667, 0.6667, 0.2549], ["H", 0.3333, 0.0, 0.2549], ["H", 0.1667, 0.1667, 0.2549], ["H", 0.3333, 0.5, 0.2549], ["H", 0.5, 0.8333, 0.2549], ["H", 0.5, 0.3333, 0.2549], ["H", 0.6667, 0.6667, 0.2549], ["H", 0.8333, 0.0, 0.2549], ["H", 0.6667, 0.1667, 0.2549], ["H", 0.8333, 0.5, 0.2549], ["H", 0.0, 0.8333, 0.2549], ["H", 0.0, 0.3333, 0.2549], ["N", 0.16, 0.7808, 0.7974], ["Ta", 0.5497, 0.2074, 0.6604], ["N", 0.9942, 0.3519, 0.9108], ["Ta", 0.2882, 0.8123, 0.9336], ["O", 0.0399, 0.4979, 0.6296], ["O", 0.334, 0.1689, 0.8595], ["O", 0.3087, 0.6789, 0.7349], ["Ta", 0.6508, 0.1331, 0.766], ["N", 0.5082, 0.0346, 0.6305], ["O", 0.206, 0.1951, 0.9029], ["N", 0.6415, 0.6571, 0.6809], ["O", 0.8924, 0.7585, 0.7723], ["O", 0.1891, 0.9246, 0.728], ["O", 0.6864, 0.1762, 0.9179], ["Ta", 0.3609, 0.8765, 0.6523], ["N", 0.8769, 0.2184, 0.8298], ["O", 0.7025, 0.2695, 0.6851], ["O", 0.4275, 0.4613, 0.8459], ["Ta", 0.4695, 0.1903, 0.8301], ["O", 0.7624, 0.2844, 0.7412], ["O", 0.158, 0.3253, 0.9647], ["O", 0.7015, 0.6757, 0.9167], ["O", 0.1539, 0.3545, 0.8577], ["Ta", 0.2438, 0.8107, 0.8333], ["O", 0.9573, 0.8555, 0.682], ["O", 0.6423, 0.3133, 0.8512], ["Sc", 0.3312, 0.8737, 0.7201], ["O", 0.1732, 0.8347, 0.9639], ["O", 0.1334, 0.8525, 0.8584], ["O", 0.82, 0.6813, 0.9639], ["O", 0.8299, 0.6682, 0.6305], ["O", 0.1568, 0.3083, 0.6283], ["O", 0.3965, 0.234, 0.7975], ["O", 0.7987, 0.4755, 0.9177], ["O", 0.2099, 0.7255, 0.6817], ["O", 0.973, 0.4859, 0.8591], ["O", 0.6802, 0.8565, 0.9644], ["O", 0.501, 0.3944, 0.9061], ["Sc", 0.1029, 0.0157, 0.7077], ["O", 0.3011, 0.5084, 0.6705], ["O", 0.7858, 0.9721, 0.9172], ["O", 0.2647, 0.6533, 0.8451], ["O", 0.3113, 0.5104, 0.8988], ["Sc", 0.1668, 0.1701, 0.9455], ["O", 0.8651, 0.4956, 0.8031], ["O", 0.3941, 0.0218, 0.6812], ["O", 0.9247, 0.9964, 0.8018], ["Ta", 0.8373, 0.9081, 0.7647], ["Ta", 0.3467, 0.3536, 0.7721], ["O", 0.963, 0.015, 0.7361], ["Ta", 0.1215, 0.5373, 0.6681], ["Ta", 0.3268, 0.3393, 0.6552], ["O", 0.1933, 0.8417, 0.6289], ["Ta", 0.6432, 0.0051, 0.9357], ["O", 0.9301, 0.5544, 0.6741], ["O", 0.1762, 0.2791, 0.8043], ["O", 0.151, 0.5155, 0.786], ["O", 0.4805, 0.8189, 0.6753], ["Ta", 0.3475, 0.3767, 0.8806], ["O", 0.9865, 0.9937, 0.9652], ["N", 0.9949, 0.5606, 0.7431], ["Sc", 0.2747, 0.4921, 0.8218], ["O", 0.4809, 0.0183, 0.7478], ["O", 0.9942, 0.9984, 0.6276], ["O", 0.4989, 0.995, 0.9649], ["O", 0.0351, 0.0484, 0.8584], ["O", 0.776, 0.5601, 0.7116], ["N", 0.0348, 0.4129, 0.7009], ["O", 0.8442, 0.1678, 0.629], ["O", 0.6557, 0.3336, 0.629], ["O", 0.419, 0.993, 0.8311], ["Ta", 0.8661, 0.4329, 0.7115], ["O", 0.6705, 0.3559, 0.9638], ["O", 0.4679, 0.3167, 0.677], ["O", 0.4764, 0.8727, 0.9159], ["O", 0.5185, 0.5011, 0.9643], ["O", 0.6505, 0.8158, 0.6282], ["Ta", 0.8265, 0.3611, 0.8339], ["O", 0.159, 0.1904, 0.6787], ["Ta", 0.122, 0.4888, 0.8858], ["Ta", 0.8351, 0.8457, 0.9359], ["O", 0.344, 0.6969, 0.6286], ["O", 0.2715, 0.9608, 0.9104], ["O", 0.9788, 0.4817, 0.9653], ["O", 0.4865, 0.3963, 0.7438], ["O", 0.3256, 0.1685, 0.9651], ["Ta", 0.1562, 0.5066, 0.7462], ["O", 0.6356, 0.212, 0.8014], ["O", 0.7366, 0.0215, 0.7696], ["O", 0.8121, 0.1718, 0.9642], ["O", 0.4182, 0.528, 0.7888], ["N", 0.47, 0.5003, 0.6302], ["Ta", 0.1559, 0.0054, 0.8848], ["O", 0.3236, 0.6955, 0.963], ["O", 0.9995, 0.9073, 0.9119], ["O", 0.6704, 0.7591, 0.7473], ["Sc", 0.9843, 0.1376, 0.6511], ["Ta", 0.5152, 0.6801, 0.6554], ["Ta", 0.8304, 0.6704, 0.6718], ["O", 0.1711, 0.6655, 0.9081], ["Ta", 0.6417, 0.4917, 0.9346], ["O", 0.3414, 0.1927, 0.6292], ["Ta", 0.0136, 0.1535, 0.8278], ["Ta", 0.8545, 0.3507, 0.9356], ["O", 0.2068, 0.3538, 0.7454], ["Ta", 0.9849, 0.6525, 0.7787], ["Sc", 0.6109, 0.5851, 0.7246]]}, "structure_after_r2scan": {"lattice_angstrom": [[9.228, 5.328, 0.0], [-9.228, 5.328, 0.0], [0.0, 0.0, 46.189]], "sites_fractional": [["Si", 0.0054, 0.4989, 0.5921], ["Si", 0.1698, 0.8343, 0.5932], ["Si", 0.9984, 0.9997, 0.5944], ["Si", 0.1646, 0.332, 0.5933], ["Si", 0.3332, 0.6683, 0.5927], ["Si", 0.3349, 0.1699, 0.5931], ["Si", 0.4985, 0.5, 0.5941], ["Si", 0.6658, 0.8311, 0.5934], ["Si", 0.5042, 0.0059, 0.5932], ["Si", 0.6666, 0.3332, 0.5931], ["Si", 0.8343, 0.6652, 0.5944], ["Si", 0.8346, 0.1659, 0.5942], ["C", 0.1682, 0.6683, 0.579], ["C", 0.3348, 0.0029, 0.5799], ["C", 0.1666, 0.1667, 0.5802], ["C", 0.3314, 0.5003, 0.5802], ["C", 0.5007, 0.8353, 0.5801], ["C", 0.5013, 0.3352, 0.5797], ["C", 0.6677, 0.6653, 0.5803], ["C", 0.8317, 0.998, 0.5801], ["C", 0.67, 0.1691, 0.5798], ["C", 0.8357, 0.4997, 0.5808], ["C", 0.001, 0.8331, 0.5812], ["C", 0.0001, 0.3309, 0.5792], ["Si", 0.1671, 0.667, 0.5385], ["Si", 0.3335, 0.0007, 0.5389], ["Si", 0.1665, 0.1666, 0.5391], ["Si", 0.3325, 0.4998, 0.539], ["Si", 0.5002, 0.8339, 0.539], ["Si", 0.5002, 0.3338, 0.5389], ["Si", 0.667, 0.6662, 0.5392], ["Si", 0.8328, 0.9994, 0.5392], ["Si", 0.6673, 0.1669, 0.5389], ["Si", 0.8336, 0.4998, 0.5392], ["Si", 0.9999, 0.8333, 0.5395], ["Si", 1.0, 0.3324, 0.5387], ["C", 0.1667, 0.5, 0.5253], ["C", 0.3333, 0.8333, 0.5253], ["C", 0.1667, 1.0, 0.5253], ["C", 0.3333, 0.3333, 0.5253], ["C", 0.5, 0.6667, 0.5253], ["C", 0.5, 0.1667, 0.5253], ["C", 0.6667, 0.5, 0.5253], ["C", 0.8333, 0.8333, 0.5253], ["C", 0.6667, 1.0, 0.5253], ["C", 0.8333, 0.3333, 0.5253], ["C", 0.0, 0.6667, 0.5253], ["C", 0.0, 0.1667, 0.5253], ["Si", 0.1667, 0.5, 0.4843], ["Si", 0.3333, 0.8333, 0.4843], ["Si", 0.1667, 1.0, 0.4843], ["Si", 0.3333, 0.3333, 0.4843], ["Si", 0.5, 0.6667, 0.4843], ["Si", 0.5, 0.1667, 0.4843], ["Si", 0.6667, 0.5, 0.4843], ["Si", 0.8333, 0.8333, 0.4843], ["Si", 0.6667, 1.0, 0.4843], ["Si", 0.8333, 0.3333, 0.4843], ["Si", 0.0, 0.6667, 0.4843], ["Si", 0.0, 0.1667, 0.4843], ["C", 0.1667, 0.6667, 0.4706], ["C", 0.3333, 0.0, 0.4706], ["C", 0.1667, 0.1667, 0.4706], ["C", 0.3333, 0.5, 0.4706], ["C", 0.5, 0.8333, 0.4706], ["C", 0.5, 0.3333, 0.4706], ["C", 0.6667, 0.6667, 0.4706], ["C", 0.8333, 0.0, 0.4706], ["C", 0.6667, 0.1667, 0.4706], ["C", 0.8333, 0.5, 0.4706], ["C", 0.0, 0.8333, 0.4706], ["C", 0.0, 0.3333, 0.4706], ["Si", 0.1667, 0.6667, 0.4298], ["Si", 0.3333, 0.0, 0.4298], ["Si", 0.1667, 0.1667, 0.4298], ["Si", 0.3333, 0.5, 0.4298], ["Si", 0.5, 0.8333, 0.4298], ["Si", 0.5, 0.3333, 0.4298], ["Si", 0.6667, 0.6667, 0.4298], ["Si", 0.8333, 0.0, 0.4298], ["Si", 0.6667, 0.1667, 0.4298], ["Si", 0.8333, 0.5, 0.4298], ["Si", 0.0, 0.8333, 0.4298], ["Si", 0.0, 0.3333, 0.4298], ["C", 1.0, 0.5, 0.4163], ["C", 0.1667, 0.8333, 0.4163], ["C", 0.0, 0.0, 0.4163], ["C", 0.1667, 0.3333, 0.4163], ["C", 0.3333, 0.6667, 0.4163], ["C", 0.3333, 0.1667, 0.4163], ["C", 0.5, 0.5, 0.4163], ["C", 0.6667, 0.8333, 0.4163], ["C", 0.5, 1.0, 0.4163], ["C", 0.6667, 0.3333, 0.4163], ["C", 0.8333, 0.6667, 0.4163], ["C", 0.8333, 0.1667, 0.4163], ["Si", 1.0, 0.5, 0.3753], ["Si", 0.1667, 0.8333, 0.3753], ["Si", 0.0, 0.0, 0.3753], ["Si", 0.1667, 0.3333, 0.3753], ["Si", 0.3333, 0.6667, 0.3753], ["Si", 0.3333, 0.1667, 0.3753], ["Si", 0.5, 0.5, 0.3753], ["Si", 0.6667, 0.8333, 0.3753], ["Si", 0.5, 1.0, 0.3753], ["Si", 0.6667, 0.3333, 0.3753], ["Si", 0.8333, 0.6667, 0.3753], ["Si", 0.8333, 0.1667, 0.3753], ["C", 0.1667, 0.6667, 0.3616], ["C", 0.3333, 0.0, 0.3616], ["C", 0.1667, 0.1667, 0.3616], ["C", 0.3333, 0.5, 0.3616], ["C", 0.5, 0.8333, 0.3616], ["C", 0.5, 0.3333, 0.3616], ["C", 0.6667, 0.6667, 0.3616], ["C", 0.8333, 0.0, 0.3616], ["C", 0.6667, 0.1667, 0.3616], ["C", 0.8333, 0.5, 0.3616], ["C", 0.0, 0.8333, 0.3616], ["C", 0.0, 0.3333, 0.3616], ["H", 0.1667, 0.6667, 0.3384], ["H", 0.3333, 0.0, 0.3384], ["H", 0.1667, 0.1667, 0.3384], ["H", 0.3333, 0.5, 0.3384], ["H", 0.5, 0.8333, 0.3384], ["H", 0.5, 0.3333, 0.3384], ["H", 0.6667, 0.6667, 0.3384], ["H", 0.8333, 0.0, 0.3384], ["H", 0.6667, 0.1667, 0.3384], ["H", 0.8333, 0.5, 0.3384], ["H", 0.0, 0.8333, 0.3384], ["H", 0.0, 0.3333, 0.3384], ["Si", 0.9971, 0.4967, 0.0002], ["Si", 0.1677, 0.8306, 0.9988], ["Si", 0.9978, 0.9982, 0.001], ["Si", 0.1647, 0.3321, 0.9997], ["Si", 0.3314, 0.6668, 0.9988], ["Si", 0.3317, 0.165, 0.9998], ["Si", 0.5007, 0.4984, 0.9995], ["Si", 0.6665, 0.834, 0.0003], ["Si", 0.4988, 0.9985, 0.0004], ["Si", 0.6648, 0.3348, 0.9998], ["Si", 0.832, 0.6674, 0.9999], ["Si", 0.8312, 0.1673, 0.0004], ["C", 0.1646, 0.664, 0.0131], ["C", 0.3323, 0.9981, 0.0131], ["C", 0.1647, 0.165, 0.0138], ["C", 0.3337, 0.5005, 0.012], ["C", 0.4992, 0.8319, 0.0134], ["C", 0.4983, 0.332, 0.0136], ["C", 0.6657, 0.6671, 0.0134], ["C", 0.8323, 0.0007, 0.0137], ["C", 0.6648, 0.1675, 0.0133], ["C", 0.8321, 0.501, 0.0133], ["C", 0.0007, 0.8322, 0.0128], ["C", 0.9984, 0.3318, 0.0138], ["Si", 0.1663, 0.6661, 0.0541], ["Si", 0.333, 0.9995, 0.0542], ["Si", 0.1662, 0.1663, 0.0545], ["Si", 0.3335, 0.5003, 0.0538], ["Si", 0.4997, 0.8326, 0.0543], ["Si", 0.4997, 0.3329, 0.0543], ["Si", 0.6662, 0.6666, 0.0544], ["Si", 0.8332, 0.0005, 0.0546], ["Si", 0.6661, 0.167, 0.0544], ["Si", 0.833, 0.5004, 0.0543], ["Si", 0.0005, 0.8328, 0.0542], ["Si", 0.9997, 0.3328, 0.0545], ["C", 0.1667, 0.5, 0.068], ["C", 0.3333, 0.8333, 0.068], ["C", 0.1667, 1.0, 0.068], ["C", 0.3333, 0.3333, 0.068], ["C", 0.5, 0.6667, 0.068], ["C", 0.5, 0.1667, 0.068], ["C", 0.6667, 0.5, 0.068], ["C", 0.8333, 0.8333, 0.068], ["C", 0.6667, 1.0, 0.068], ["C", 0.8333, 0.3333, 0.068], ["C", 0.0, 0.6667, 0.068], ["C", 0.0, 0.1667, 0.068], ["Si", 0.1667, 0.5, 0.109], ["Si", 0.3333, 0.8333, 0.109], ["Si", 0.1667, 1.0, 0.109], ["Si", 0.3333, 0.3333, 0.109], ["Si", 0.5, 0.6667, 0.109], ["Si", 0.5, 0.1667, 0.109], ["Si", 0.6667, 0.5, 0.109], ["Si", 0.8333, 0.8333, 0.109], ["Si", 0.6667, 1.0, 0.109], ["Si", 0.8333, 0.3333, 0.109], ["Si", 0.0, 0.6667, 0.109], ["Si", 0.0, 0.1667, 0.109], ["C", 0.1667, 0.6667, 0.1227], ["C", 0.3333, 0.0, 0.1227], ["C", 0.1667, 0.1667, 0.1227], ["C", 0.3333, 0.5, 0.1227], ["C", 0.5, 0.8333, 0.1227], ["C", 0.5, 0.3333, 0.1227], ["C", 0.6667, 0.6667, 0.1227], ["C", 0.8333, 0.0, 0.1227], ["C", 0.6667, 0.1667, 0.1227], ["C", 0.8333, 0.5, 0.1227], ["C", 0.0, 0.8333, 0.1227], ["C", 0.0, 0.3333, 0.1227], ["Si", 0.1667, 0.6667, 0.1635], ["Si", 0.3333, 0.0, 0.1635], ["Si", 0.1667, 0.1667, 0.1635], ["Si", 0.3333, 0.5, 0.1635], ["Si", 0.5, 0.8333, 0.1635], ["Si", 0.5, 0.3333, 0.1635], ["Si", 0.6667, 0.6667, 0.1635], ["Si", 0.8333, 0.0, 0.1635], ["Si", 0.6667, 0.1667, 0.1635], ["Si", 0.8333, 0.5, 0.1635], ["Si", 0.0, 0.8333, 0.1635], ["Si", 0.0, 0.3333, 0.1635], ["C", 1.0, 0.5, 0.177], ["C", 0.1667, 0.8333, 0.177], ["C", 0.0, 0.0, 0.177], ["C", 0.1667, 0.3333, 0.177], ["C", 0.3333, 0.6667, 0.177], ["C", 0.3333, 0.1667, 0.177], ["C", 0.5, 0.5, 0.177], ["C", 0.6667, 0.8333, 0.177], ["C", 0.5, 1.0, 0.177], ["C", 0.6667, 0.3333, 0.177], ["C", 0.8333, 0.6667, 0.177], ["C", 0.8333, 0.1667, 0.177], ["Si", 1.0, 0.5, 0.218], ["Si", 0.1667, 0.8333, 0.218], ["Si", 0.0, 0.0, 0.218], ["Si", 0.1667, 0.3333, 0.218], ["Si", 0.3333, 0.6667, 0.218], ["Si", 0.3333, 0.1667, 0.218], ["Si", 0.5, 0.5, 0.218], ["Si", 0.6667, 0.8333, 0.218], ["Si", 0.5, 1.0, 0.218], ["Si", 0.6667, 0.3333, 0.218], ["Si", 0.8333, 0.6667, 0.218], ["Si", 0.8333, 0.1667, 0.218], ["C", 0.1667, 0.6667, 0.2317], ["C", 0.3333, 0.0, 0.2317], ["C", 0.1667, 0.1667, 0.2317], ["C", 0.3333, 0.5, 0.2317], ["C", 0.5, 0.8333, 0.2317], ["C", 0.5, 0.3333, 0.2317], ["C", 0.6667, 0.6667, 0.2317], ["C", 0.8333, 0.0, 0.2317], ["C", 0.6667, 0.1667, 0.2317], ["C", 0.8333, 0.5, 0.2317], ["C", 0.0, 0.8333, 0.2317], ["C", 0.0, 0.3333, 0.2317], ["H", 0.1667, 0.6667, 0.2549], ["H", 0.3333, 0.0, 0.2549], ["H", 0.1667, 0.1667, 0.2549], ["H", 0.3333, 0.5, 0.2549], ["H", 0.5, 0.8333, 0.2549], ["H", 0.5, 0.3333, 0.2549], ["H", 0.6667, 0.6667, 0.2549], ["H", 0.8333, 0.0, 0.2549], ["H", 0.6667, 0.1667, 0.2549], ["H", 0.8333, 0.5, 0.2549], ["H", 0.0, 0.8333, 0.2549], ["H", 0.0, 0.3333, 0.2549], ["N", 0.1725, 0.7485, 0.7971], ["Ta", 0.546, 0.1915, 0.6588], ["N", 0.9982, 0.3381, 0.9111], ["Ta", 0.2921, 0.7919, 0.9338], ["O", 0.0359, 0.4979, 0.6266], ["O", 0.3466, 0.1432, 0.8585], ["O", 0.3371, 0.643, 0.7348], ["Ta", 0.6749, 0.1003, 0.7637], ["N", 0.5034, 0.0183, 0.6307], ["O", 0.2147, 0.1704, 0.9021], ["N", 0.6582, 0.6496, 0.681], ["O", 0.9207, 0.7254, 0.7689], ["O", 0.2068, 0.8736, 0.7274], ["O", 0.6905, 0.1683, 0.918], ["Ta", 0.3523, 0.8601, 0.6525], ["N", 0.891, 0.1877, 0.8259], ["O", 0.6969, 0.2387, 0.6834], ["O", 0.4415, 0.4417, 0.8462], ["Ta", 0.4824, 0.1548, 0.8296], ["O", 0.7777, 0.2514, 0.7381], ["O", 0.1585, 0.3208, 0.9648], ["O", 0.7026, 0.6685, 0.9167], ["O", 0.1633, 0.3265, 0.8569], ["Ta", 0.2487, 0.7788, 0.8339], ["O", 0.9845, 0.8261, 0.6814], ["O", 0.6571, 0.2798, 0.8492], ["Sc", 0.3557, 0.83, 0.7185], ["O", 0.177, 0.8225, 0.9632], ["O", 0.1384, 0.8254, 0.8582], ["O", 0.8228, 0.6753, 0.9639], ["O", 0.8338, 0.6571, 0.6302], ["O", 0.1591, 0.3233, 0.6303], ["O", 0.4132, 0.2051, 0.7972], ["O", 0.8072, 0.4715, 0.9182], ["O", 0.2119, 0.6925, 0.6803], ["O", 0.9816, 0.4512, 0.8564], ["O", 0.683, 0.8507, 0.9643], ["O", 0.5098, 0.3783, 0.9067], ["Sc", 0.1454, 0.9821, 0.7044], ["O", 0.3203, 0.4988, 0.673], ["O", 0.7949, 0.9688, 0.9175], ["O", 0.2719, 0.6225, 0.8457], ["O", 0.312, 0.4757, 0.8992], ["Sc", 0.1668, 0.1682, 0.9447], ["O", 0.8833, 0.4632, 0.7989], ["O", 0.3732, 0.0062, 0.6799], ["O", 0.9537, 0.969, 0.7997], ["Ta", 0.8725, 0.8831, 0.7619], ["Ta", 0.3607, 0.3213, 0.7718], ["O", 0.0044, 0.9825, 0.7338], ["Ta", 0.1288, 0.5109, 0.6621], ["Ta", 0.333, 0.3284, 0.6567], ["O", 0.1919, 0.8326, 0.6286], ["Ta", 0.6477, 0.9975, 0.9362], ["O", 0.9417, 0.5324, 0.6726], ["O", 0.1947, 0.2536, 0.8041], ["O", 0.1678, 0.4953, 0.786], ["O", 0.4819, 0.8118, 0.6767], ["Ta", 0.3573, 0.3495, 0.8803], ["O", 0.99, 0.9903, 0.9647], ["N", 0.0196, 0.5167, 0.7385], ["Sc", 0.2915, 0.4649, 0.8223], ["O", 0.5068, 0.9781, 0.7457], ["O", 0.9952, 0.0084, 0.6294], ["O", 0.5027, 0.9884, 0.9648], ["O", 0.0401, 0.0208, 0.858], ["O", 0.7816, 0.5222, 0.7093], ["N", 0.0159, 0.3501, 0.6878], ["O", 0.8469, 0.1681, 0.6292], ["O", 0.6547, 0.3231, 0.6288], ["O", 0.4271, 0.9568, 0.8315], ["Ta", 0.8758, 0.3942, 0.7067], ["O", 0.6727, 0.3493, 0.964], ["O", 0.4779, 0.3106, 0.6775], ["O", 0.4828, 0.8586, 0.9165], ["O", 0.5214, 0.4957, 0.9642], ["O", 0.6487, 0.8094, 0.6289], ["Ta", 0.8387, 0.329, 0.8302], ["O", 0.1721, 0.1733, 0.6776], ["Ta", 0.1309, 0.4653, 0.8851], ["Ta", 0.8396, 0.8381, 0.9358], ["O", 0.3363, 0.6789, 0.6293], ["O", 0.2777, 0.9394, 0.91], ["O", 0.9815, 0.4758, 0.9651], ["O", 0.4959, 0.3665, 0.7428], ["O", 0.3214, 0.1631, 0.9649], ["Ta", 0.1798, 0.4764, 0.7472], ["O", 0.6464, 0.1716, 0.7995], ["O", 0.7765, 0.0028, 0.7655], ["O", 0.8151, 0.1666, 0.9644], ["O", 0.4304, 0.4972, 0.7876], ["N", 0.4767, 0.4968, 0.6309], ["Ta", 0.1605, 0.9789, 0.8847], ["O", 0.3278, 0.6821, 0.9634], ["O", 0.0024, 0.8868, 0.9116], ["O", 0.701, 0.7332, 0.7462], ["Sc", 0.9862, 0.1499, 0.6542], ["Ta", 0.5255, 0.6711, 0.657], ["Ta", 0.843, 0.6484, 0.6712], ["O", 0.1827, 0.644, 0.9073], ["Ta", 0.6482, 0.4864, 0.9353], ["O", 0.3445, 0.1878, 0.6291], ["Ta", 0.0291, 0.1248, 0.8264], ["Ta", 0.8588, 0.3427, 0.9356], ["O", 0.2121, 0.3141, 0.7457], ["Ta", 0.0101, 0.6182, 0.7749], ["Sc", 0.6249, 0.5568, 0.7234]]}, "definitions": "The barrier for holes is the channel's valence edge less the insulator's, and that for electrons is the insulator's conduction edge less the channel's. By our own rule, the glass's valence edge passes over one filled level for every 20 anions, which in oxides usually puts it 0.2 to 0.7 eV under the highest, and with nitrogen can put it further. Its conduction edge passes over up to as many empty levels that are spread over fewer than ten atoms.", "run_times": ["r²SCAN and HSE06 on the channel's crystal (8 atoms): 8 s on 16 vCPUs (Intel Xeon).", "melt, quench and vibrations of the glass with PET-MAD, 6 runs (99 atoms): 688 to 2,111 s each on 4 vCPUs (AMD EPYC, Intel Xeon).", "r²SCAN relaxation of the glass in the DFT code, 6 runs (99 atoms): 263 to 852 s each on 16 vCPUs (Intel Xeon).", "levels of the glass in the DFT code, once with HSE06 and twice with dielectric-dependent PBE0, 6 runs (99 atoms): 327 to 573 s each on 16 vCPUs (Intel Xeon).", "melt and quench of the insulator on the channel with PET-MAD, 10 runs (275 atoms): 857 to 1,807 s each on 16 vCPUs (AMD EPYC, Intel Xeon).", "r²SCAN relaxation of the stack in the DFT code, 10 runs (371 atoms): 196 to 409 s each on 16 vCPUs (Intel Xeon)."]}